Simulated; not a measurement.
{"formula": "NiIr2O6", "space_group": "P321", "property": "magnetic ground state among collinear orders", "method": {"name": "r²SCAN+U (U = 2.4 eV on Ni)", "program": "The DFT code, and the DFT code for spin–orbit coupling, in r²SCAN's locally collinear form", "known_error": "On oxides and halides with a U in our tests, it told rightly whether a magnet has a net moment or is an antiferromagnet in 158 of 184, missed measured ordered moments by 0.3 μB on average, and gave an order to 10 of 11 that really have none. Its competing phases and elements may have used one too. Put on one zero, their energies agreed within 0.13 meV per atom in nine of ten, but about one magnetic run in fifty ended in another state."}, "notes": ["The moments are spins alone, and a site's is that within a sphere whose radius is about 0.4 of its atom's shortest bond. That holds only a third to three quarters of a 4d or 5d ion's spin.", "A label such as Ni1 counts that element's sites, in the structure's order.", "The values with spin–orbit coupling rest on a further run, with no atom moved and the spins started along c. All the others leave it out.", "The polarisation is averaged over about 0.1 eV.", "Moments that are too large can reverse the polarisation's sign, as they do in iron.", "The magnetic orders were compared without spin–orbit coupling, which is strong on Ir, and can change which is lowest."], "caution": "Some of these results are doubtful; see the notes after them.", "values": {"magnetic_order": "ferrimagnetic", "kind_of_order_is_decided_in_this_method": true, "net_moment_μB_per_formula_unit": 1.73, "magnetisation_T": 0.22, "site_moments_μB": {"Ni1": -1.36, "Ni2": -1.42, "Ir1": 0.62, "Ir2": 0.63, "O1": 0.22, "O2": 0.22, "O3": 0.24}, "spin_polarisation_at_fermi_level_percent": 12, "with_spin_orbit": {"sizes_of_spin_moments_μB": {"Ni": 1.44, "Ir": 0.52, "O": {"from": 0.17, "to": 0.2}}, "net_spin_moment_μB_per_formula_unit": 1.09}, "without_it_on_the_same_k_points": {"sizes_of_spin_moments_μB": {"Ni": 1.41, "Ir": 0.66, "O": 0.23}, "net_spin_moment_μB_per_formula_unit": 1.87}, "list_of_orders": [{"order": "the ground state's order (spins opposed in all of the Ir2–Ni2 pairs at 2.92 Å, all of the Ir1–Ni1 pairs at 2.97 Å, all of the Ir2–Ni1 pairs at 3.48 Å and none of the Ir1–Ir2 pairs at 3.57 Å)", "energy_meV_per_magnetic_atom": 0}, {"order": "the ground state's order (spins opposed in all of the Ir2–Ni2 pairs at 2.92 Å, all of the Ir1–Ni1 pairs at 2.97 Å, all of the Ir2–Ni1 pairs at 3.48 Å and none of the Ir1–Ir2 pairs at 3.57 Å) with other moments on Ir", "energy_meV_per_magnetic_atom": 8.8}, {"order": "the ground state's order (spins opposed in all of the Ir2–Ni2 pairs at 2.92 Å, all of the Ir1–Ni1 pairs at 2.97 Å, all of the Ir2–Ni1 pairs at 3.48 Å and none of the Ir1–Ir2 pairs at 3.57 Å) with other moments on Ir and O", "energy_meV_per_magnetic_atom": 10.8}]}, "structure": {"cell": {"a": 8.576, "c": 4.277}, "sites": [["Ni", "1a", 0, 0, 0], ["Ni", "2d", "1/3", "2/3", 0.4949], ["Ir", "3e", 0.3463, 0, 0], ["Ir", "3f", 0.6803, 0, 0.5], ["O", "6g", 0.1039, 0.2223, 0.2415], ["O", "6g", 0.1105, 0.5695, 0.2488], ["O", "6g", 0.2161, 0.4434, 0.741]], "relaxed_in": "r²SCAN+U (U = 2.4 eV on Ni)", "starting_structure": "a calculated one from the Alexandria database"}, "ground_state": {"method": "r²SCAN+U", "program": "The DFT code, and the DFT code for spin–orbit coupling, in r²SCAN's locally collinear form", "energy_above_hull_meV_per_atom": 77}, "notes_on_the_results": {"notes": ["By their coarse meshes of k-points, the list's energies can be several meV off.", "The crystal lies 77 meV per atom above another structure of this formula, one built by analogy with a form of NiSb₂O₆, in space group P4_2/mnm.", "Spins are opposed in all of the Ir2–Ni2 pairs at 2.92 Å and in all of the Ir1–Ni1 pairs at 2.97 Å.", "This is the lowest state found from 63 collinear starts. The list's distances and energies, per Ni or Ir atom, are from rougher runs with fewer k-points, on the structure relaxed from parallel spins. Some spins of a parallel start turned over by themselves, so there is no relaxed parallel state to compare with. One of the rougher runs did end with its spins parallel on Ni1 and Ni2 with Ir1 and Ir2 opposed (0.5 μB on only 1/3 of the Ir), at +19.5 on the list's scale. The list leaves out further states, from +8.8 up.", "The electrons with a U may settle in several states, and this is the lowest that a search found in this cell.", "It isn't a half-metal: the majority spin has a gap of 1.52 eV, but the Fermi level lies 0.10 eV below it.", "The crystal comes out as a metal with its U, which suits insulators: a U favours moments, and an order of charges or orbitals that would open a gap can be missed.", "Spin–orbit coupling takes the ground state's density of states at the Fermi level from 0.45 to 0.60 per eV per atom. So large a change may come from a sharp peak, and is then unreliable.", "That build's U acts on slightly different orbitals, and its runs started from the ground state's moments, but not from its filling of the orbitals. Of the runs with and without the coupling, the DFT code warned, as it usually does for a metal with a U, that a state with another order of spins, orbitals or charges may be lower and have a gap.", "With spin–orbit coupling, Ir's spin density can point many ways within each atom, and r²SCAN has no unique form for that. The run with it takes the locally collinear form, which follows the spin's direction at each point. The gap and Ir's spin can depend strongly on that choice, and on the code. The projected form, which is the DFT code's default and takes only the spin along one axis, tends to give narrower gaps, and the multicollinear form wider ones. None is known to be the most accurate.", "The integral of the spin density's size, whatever its direction, is 4.17 μB per formula unit with the coupling and 4.88 without it."]}}